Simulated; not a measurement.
{"formula": "KBe2H5", "space_group": "C2", "property": "spin–orbit splittings at the band edges", "method": {"name": "r²SCAN with spin–orbit coupling", "program": "dft", "known_error": "In our tests on 11 semiconductors with no atom heavier than tellurium, r²SCAN's split-off energies were typically 5% under the measured ones (in Carrier and Wei, arXiv:cond-mat/0403409), while its gaps are usually too narrow, and its spin splittings have had only one test against measurement (Sakano et al., arXiv:1205.3005)."}, "notes": ["The bands, and so the gap, were made self-consistent with spin–orbit coupling, with no atom moved.", "Coordinates of k are in the reciprocal axes of the conventional cell.", "The remaining notes are on the crystal's structure and ground state.", "The gap in r²SCAN is typically 20 to 30% too narrow, by our tests."], "structure": {"cell": {"a": 7.417, "b": 4.142, "c": 5.722, "beta": 92.88}, "sites": [["K", "2a", 0, 0, 0], ["Be", "4c", 0.1663, 0.5838, 0.5781], ["H", "2b", 0, 0.7473, 0.5], ["H", "4c", 0.1629, 0.4816, 0.8104], ["H", "4c", 0.2002, 0.3414, 0.406]], "relaxed_in": "r²SCAN", "starting_structure": "a guess, made by putting other elements into another crystal's structure, and relaxing or resizing it with learned potentials"}, "values": {"r²SCAN_gap_without_the_coupling_eV": 5.1, "r²SCAN_gap_with_the_coupling_eV": 5.1, "valence_top_at": "zone-boundary point k = (0, 0, 0.5)", "conduction_bottom_at": "zone-boundary point k = (0.5, 0.5, 0)", "valence_spin_splitting_meV": 0, "valence_spin_splitting_coefficient_α_eV_Å": "under 0.05", "conduction_spin_splitting_meV": 0, "conduction_spin_splitting_coefficient_α_eV_Å": "under 0.05"}, "ground_state": {"method": "r²SCAN", "program": "dft", "energy_above_hull_meV_per_atom": 0, "magnetic_order": "none"}, "notes_on_the_results": {"notes": ["Without the coupling, neither edge is a threefold level that lies clear of the other bands, so no split-off energy is given.", "Spins at the valence edge: the band's two branches lie within 1 meV of each other. Near the zone-boundary point k = (0, 0, 0.5) they have no splitting that is linear in k, or one with a coefficient under 0.05 eV Å.", "Spins at the conduction edge: the band's two branches lie within 1 meV of each other. Near the zone-boundary point k = (0.5, 0.5, 0) they have no splitting that is linear in k, or one with a coefficient under 0.05 eV Å."]}, "run_times": {"this_property": ["r²SCAN+SOC single point with band energies (8 atoms, 96 k-points, with a search for the band edges over many further k-points): 15 s on 16 vCPUs (Intel Xeon)."]}}